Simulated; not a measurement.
{"formula": "Ag2AlSbS4", "space_group": "P1", "property": "effective masses", "method": {"name": "r²SCAN without spin–orbit coupling or phonons, as the bare bands' conductivity masses, averaged over each edge's carriers at 300 K", "program": "The DFT code and BoltzTraP2 26.3.1", "known_error": "In our tests against HSE06 with spin–orbit coupling, r²SCAN's mean masses were 8% off for the electrons of 12 semiconductors and 13% off for the holes of nine, which were mostly too light."}, "notes": ["A carrier's mass is the harmonic mean over directions.", "The distance to the next band is the least at one k-point, among the states within 0.1 eV of the edge.", "Spin–orbit coupling on its heavy atoms can change the masses markedly.", "Coordinates of k are in the reciprocal axes of the conventional cell.", "The remaining notes are on the crystal's structure and ground state.", "r²SCAN puts Cu's and Ag's filled d levels too high, so such a compound's gap is typically 0.6 to 1.1 eV too narrow, and can close."], "caution": "The crystal's structure or ground state is in some doubt; see the notes after the results.", "values": {"electron_mass_mₑ": 0.84, "electron_masses_by_direction_mₑ": {"at 20° from [1−10]": 0.49, "at 12° from [110]": 0.76, "at 5° from the normal to the ab plane": 4.7}, "electron_density_of_states_mass_mₑ": 1.6, "effective_density_of_conduction_states_at_300_K_per_cm3": 5.1e+19, "conduction_bottom_at": "zone-boundary point k = (0, 0, 0.5)", "distance_to_the_next_conduction_band_eV": 0.62, "hole_mass_mₑ": 1.2, "hole_masses_by_direction_mₑ": {"at 16° from [1−1−1]": 0.77, "at 18° from the normal to the bc plane": 1.3, "at 9° from [01−1]": 2.4}, "hole_density_of_states_mass_mₑ": 2.0, "effective_density_of_valence_states_at_300_K_per_cm3": 7.2e+19, "valence_top_at": "near k = (0.27, 0.06, −0.23)", "distance_to_the_next_valence_band_eV": 0.33}, "structure": {"cell": {"a": 5.236, "b": 6.054, "c": 6.689, "alpha": 107.03, "beta": 114.08, "gamma": 91.05}, "sites": [["Ag", "1a", 0, 0, 0], ["Ag", "1a", 0.1955, 0.7366, 0.4715], ["Al", "1a", 0.7228, 0.2646, 0.52], ["Sb", "1a", 0.5446, 0.5144, 1.0092], ["S", "1a", 0.0645, 0.5931, 0.7588], ["S", "1a", 0.3604, 0.3904, 0.2597], ["S", "1a", 0.5554, 1.1181, 0.7234], ["S", "1a", 0.8178, 0.9659, 0.2942]], "relaxed_in": "r²SCAN", "starting_structure": "a calculated one from the Alexandria database"}, "ground_state": {"method": "r²SCAN", "program": "dft", "energy_above_hull_meV_per_atom": 92, "magnetic_order": "none"}, "notes_on_the_results": {"notes": ["The remaining notes are on the crystal's structure and ground state.", "The crystal's relaxation moved far from the starting structure."]}, "run_times": {"this_property": ["r²SCAN single point with band energies, 5 runs (8 atoms, 60 k-points): from 11 s (bands at 264 k-points) to 16 s (bands at 320 k-points) on 16 vCPUs (AMD EPYC), summing to 69 s.", "r²SCAN single point with band energies (8 atoms, 60 k-points, bands at 1 k-point): 16 s on 4 vCPUs (AMD EPYC).", "BoltzTraP2, band interpolation and Boltzmann transport (8 atoms, 3 bands, 663 irreducible k-points): 11 s on 4 vCPUs (AMD EPYC).", "Together these used 20 vCPU-minutes."]}}